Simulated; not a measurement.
{"formula": "VOF2", "space_group": "C2", "property": "band gap", "method": {"name": "HSE06, without phonons or spin–orbit coupling", "program": "dft", "known_error": "In our tests on seven magnetic oxides of Ti or V, HSE06's gap was 0.9 to 2.2 eV wider than the measured one."}, "notes": ["HSE06's band edges were sought on its k-mesh, at points where the ground state's bands lie at or near their edges, and where its own levels pointed to a narrower gap. So a place that symmetry doesn't fix is usually taken from those bands, and is only rough.", "Excitations within a partly filled d shell can absorb light far below this gap.", "Coordinates of k are in the reciprocal axes of the conventional cell.", "The remaining notes are on the crystal's structure and ground state.", "r²SCAN+U can choose the wrong magnetic order, or give one to a crystal that really has none.", "A U can give moments to a compound with one d electron that really has none, as it does the metal SrVO₃, and VO₂, whose ions really pair."], "caution": "The crystal's structure or ground state is in some doubt; see the notes after the results.", "values": {"band_gap_eV": 2.95, "gap_type": "direct", "valence_top_at": "near k = (1.13, 0, −0.17)", "conduction_bottom_at": "near k = (1.13, 0, −0.17)", "least_direct_gap_eV": 2.95, "sizes_of_the_largest_moments_within_atomic_spheres_μB": {"V": 0.77, "O": 0.13}}, "structure": {"cell": {"a": 22.572, "b": 5.09, "c": 5.312, "beta": 101.2}, "sites": [["V", "4c", 0.081, 0, 0.1266], ["V", "4c", 0.0853, 0.4887, 0.6225], ["V", "4c", 0.2486, 0.4994, 0.7305], ["O", "4c", 0.0697, 0.8231, 0.364], ["O", "4c", 0.0981, 0.2425, 0.8148], ["O", "4c", 0.2367, 0.2592, 0.5209], ["F", "2a", 0, 0.1342, 0], ["F", "2b", 0, 0.4265, 0.5], ["F", "4c", 0.0624, 0.7398, 0.8588], ["F", "4c", 0.1019, 0.3252, 0.3139], ["F", "4c", 0.1662, 0.926, 0.1538], ["F", "4c", 0.1664, 0.6302, 0.6818], ["F", "4c", 0.2342, 0.3114, 0.0264]], "relaxed_in": "r²SCAN+U (U = 1 eV on V)", "starting_structure": "a calculated one from the Materials Project"}, "ground_state": {"method": "r²SCAN+U", "program": "dft", "energy_above_hull_meV_per_atom": 21, "band_gap_eV": 1.3, "magnetic_order": "ferrimagnetic", "kind_of_order_is_decided_in_this_method": false}, "notes_on_the_results": {"notes": ["Both edges belong to the majority spin.", "The valence bands are as high at a point near k = (1, 0.34, 0), to within 0.01 eV.", "The conduction bands are as low at a point near k = (0.17, 0, −0.17), to within 0.01 eV.", "The remaining notes are on the crystal's structure and ground state.", "The crystal lies 21 meV per atom above another structure of this formula, one from our own calculations in space group Cc.", "The magnetic order is undecided, since the lowest states are too close to rank with confidence."]}, "run_times": {"this_property": ["HSE06 single point with band energies (24 atoms, 25 k-points, bands at 9 k-points, spin-polarised): 43 s on 16 vCPUs (AMD EPYC)."]}}